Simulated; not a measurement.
{"formula": "Mg3ZnIn2", "space_group": "Ibam", "property": "optical response and colour of a metal", "method": {"name": "r²SCAN", "program": "dft", "known_error": "In our tests on 21 metals, its reflectance near 633 nm missed the measured one by 4 percentage points in the median, but by 19 to 28 in copper, TiN and AuAl₂, and in an earlier test by 38 in VN."}, "notes": ["The spectrum is that of independent particles, without local fields or spin–orbit coupling. The free electrons' damping isn't calculated, but taken as 0.1 eV. The transitions between bands are smeared by 0.1 eV, and their lifetimes, which would smooth peaks and dips, are left out.", "A reflectance is a flat surface's at normal incidence, and the colour is that of its mirror reflection in daylight. They and ε are means over polarisations. The film is free-standing and has that mean ε, and the sunlight is AM1.5G. The sphere is far smaller than the wavelength, and a value for a range is a mean over photon energy.", "The lowest plasmon is taken as the first energy at which ε₁ rises through zero with an ε₂ under 2, or under 5 if that zero is sharp. The strongest peak of energy loss can lie far higher. Over 8 eV ε₁ often grazes zero, so the plasmon can be many eV wide, and another zero could have counted. Its energy hasn't been tested against measurement."], "caution": "The crystal's structure or ground state is in some doubt; see the notes after the results.", "structure": {"cell": {"a": 5.955, "b": 14.783, "c": 6.065}, "sites": [["Mg", "4a", 0, 0, 0.25], ["Mg", "8j", 0.2373, 0.172, 0], ["Zn", "4b", 0.5, 0, 0.25], ["In", "8j", 0.233, 0.3683, 0]], "relaxed_in": "r²SCAN", "starting_structure": "a calculated one from the Alexandria database"}, "values": {"unscreened_plasma_energy_of_free_electrons_eV": 6.04, "least_unscreened_plasma_energy_over_polarisations_eV": 4.76, "polarisation_of_plasmon_and_onset": "along c", "lowest_plasmon_eV": 11.43, "interband_onset_eV": null, "reflectance_percent": {"450 nm": 80, "550 nm": 78, "633 nm": 75, "650 nm": 75}, "permittivity_at_633_nm": {"ε1": -24, "ε2": 43}, "interband_ε2": {"0.5 eV": 51, "0.75 eV": 43, "1 eV": 34, "1.25 eV": 21, "1.5 eV": 44, "2 eV": 40, "3 eV": 9.3, "5 eV": 1.7}, "plasmonic_quality_−ε1/ε2_at_633_nm": 0.56, "colour_CIELAB": {"L*": 91, "a*": -1, "b*": -2, "C*": 2}, "sunlight_absorbed_by_an_opaque_piece_percent": 26, "daylight_through_a_10_nm_film_percent": 10, "width_of_hyperbolic_range_eV": 0.0, "absorption_of_a_small_sphere_in_water_um2_per_um3": {"400 to 700 nm": 6.8, "700 to 1350 nm": 3.3}, "mean_interband_ε2_from_800_to_2500_nm": 36}, "ground_state": {"method": "r²SCAN", "program": "dft", "energy_above_hull_meV_per_atom": 91, "magnetic_order": "none"}, "notes_on_the_results": {"notes": ["The free electrons' plasma energy is 6.04 eV (6.5 along a, 4.8 along b and 6.7 along c). The plasmon is given for light polarised along c, where the crystal conducts best. That polarisation's ε₁ first rises through zero at 1.46 eV, but with an ε₂ of 33 that is too damped to count as a plasmon. The lowest zero that is sharp, or has little loss, is the plasmon at 11.43 eV.", "Up to 8 eV, the mean ε₂ of the transitions between bands has a local peak of 61 at 1.7 eV. For light polarised along c, the ε₂ of the transitions between bands is already over 1 at 0.3 eV, the lowest energy that is looked at, so no onset is given. A clear window, in which it stays under 1 just above the plasmon, is looked for only where the plasmon lies under 5 eV.", "At 633 nm, depending on the polarisation, it reflects 74% along a, 78% along b and 74% along c, a contrast of 4 points.", "Between 0.5 and 5 eV, a small sphere of it in water absorbs with its most prominent peak at 1.31 eV, where its cross-section for each volume is 4.8 μm² per μm³ and ε is −4.1 + 21i for the polarisation that absorbs most. By 5 eV that cross-section has risen further, to 135. The sphere's plasmon needs ε₁ near −3.5 and a small ε₂.", "From 1.11 eV to 1.45 eV, ε₁ is negative for one polarisation and positive for another, and that is the widest of several such stretches. But to count as hyperbolic it has to be larger in size than ε₂ in both, and no such range is 0.05 eV wide. Within that stretch it comes nearest at 1.25 eV, where ε is −12 + 20i along a, 17 + 23i along b and −17 + 24i along c.", "The remaining notes are on the crystal's structure and ground state.", "Another structure of this formula, one from Alexandria in space group P4/mmm, lies 54 meV per atom below the crystal."]}, "run_times": {"this_property": ["r²SCAN single point with independent-particle optics (12 atoms, 240 k-points, 120-point k-mesh for the optics, 146 bands, k·p interpolation between the k-points): 3.4 min on 4 vCPUs (Intel Xeon)."]}}